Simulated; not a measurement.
{"formula": "CdCoBr4", "space_group": "C222_1", "property": "refractive index and optical absorption", "method": {"name": "r²SCAN+U+rVV10 by independent particles, moved to HSE06's gap, without excitons, local fields, phonons or spin–orbit coupling", "program": "dft", "known_error": "We have no test on magnets, and in our tests on 54 other crystals with direct gaps over 1.2 eV, it missed the refractive index measured below the gap by 3% on average."}, "notes": ["In a magnet one shift for all transitions is crude, and those within an ion's own shell, which colour many such crystals, are missing.", "The onsets share the error of HSE06's gap. In our tests on 44 magnetic insulators of 3d metals, HSE06 missed the measured gap, mostly an edge of absorption, by 0.7 eV on average, and was usually too wide.", "The remaining notes are on the crystal's structure and ground state.", "In our tests on five chlorides and bromides, the gap in r²SCAN with a U was up to 1.5 eV too narrow.", "r²SCAN+U+rVV10 can choose the wrong magnetic order, or give one to a crystal that really has none."], "structure": {"cell": {"a": 8.791, "b": 9.219, "c": 9.017}, "sites": [["Cd", "4b", 0, 0.163, 0.25], ["Co", "4a", 0.3612, 0, 0], ["Br", "8c", -0.0047, 0.2754, 0.5135], ["Br", "8c", 0.237, 0.0163, 0.761]], "relaxed_in": "r²SCAN+U+rVV10 (U = 2.3 eV on Co)", "starting_structure": "a calculated one from the Alexandria database"}, "values": {"refractive_index_at_long_wavelengths": 1.9, "electronic_permittivity": 3.61, "refractive_index_at_589_nm": 1.96, "refractive_index_at_589_nm_by_polarisation": {"along a": 1.92, "along b": 1.95, "along c": 1.99}, "birefringence_at_long_wavelengths": 0.065, "birefringence_at_589_nm": 0.072, "abbe_number": 22, "onset_of_direct_absorption_at_1_per_μm_eV": 3.95, "onset_above_band_gap_eV": 0.02, "onset_of_direct_absorption_at_10_per_μm_eV": 4.05, "direct_absorption_at_589_nm_per_μm": 0, "efficiency_of_an_ideal_solar_cell_0.5_μm_thick_by_direct_absorption_percent": 0.0}, "ground_state": {"method": "r²SCAN+U+rVV10", "program": "dft", "energy_above_hull_meV_per_atom": 82, "magnetic_order": "antiferromagnetic"}, "notes_on_the_results": {"notes": ["Every transition is moved up by 0.82 eV, which makes the least direct gap 3.93 eV, as in HSE06. That is also its band gap.", "The transition across r²SCAN+U+rVV10's least direct gap, at Γ, is weak: its Kane energy 2|p|²/m is 0.24 eV, as a mean over polarisations (0.73 along a, 0.00 along b and 0.00 along c). The first transition at that point whose mean Kane energy is 1 eV or more lies 0.37 eV higher.", "The polarisations' onsets lie close together: their spread, from where one reaches 1 per μm to where all do, is 0.06 eV.", "Up to 11 eV, the mean ε₂, smoothed by 0.1 eV, has peaks of 2.7 at 6.0 eV and 4.8 at 8.8 eV."]}, "run_times": {"this_property": ["HSE06 single point with band energies (12 atoms, 16 k-points, bands at 5 k-points, spin-polarised): 58 s on 16 vCPUs (Intel Xeon).", "r²SCAN+U+rVV10 single point with independent-particle optics (12 atoms, 108 k-points, 140 bands, k·p interpolation between the k-points, spin-polarised): 3.3 min on 16 vCPUs (Intel Xeon).", "r²SCAN+U+rVV10 single point with independent-particle optics (12 atoms, 108 k-points, 1 k-point for the optics, 37 empty bands, spin-polarised): 2.6 min on 16 vCPUs (Intel Xeon).", "Together these used 1.8 vCPU-hours."]}}